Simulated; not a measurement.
{"formula": "ZnScInSe3", "space_group": "P2_1/m", "property": "refractive index and optical absorption", "method": {"name": "r²SCAN+rVV10 by independent particles, moved to HSE06's gap, without excitons, local fields, phonons or spin–orbit coupling", "program": "dft", "known_error": "In our tests on 54 crystals with direct gaps over 1.2 eV, it missed the refractive index measured below the gap by 3% on average, while Abbe numbers were about a quarter too high, and absorption near the edge was often only half the measured."}, "notes": ["The onsets share the error of HSE06's gap. In our tests on 150 semiconductors to which it gave 1 to 4 eV, HSE06 missed the measured gap by 0.3 eV on average, and was up to about 1 eV too narrow in ionic ones.", "Coordinates of k are in the reciprocal axes of the conventional cell."], "caution": "Some of these results are doubtful; see the notes after them.", "structure": {"cell": {"a": 7.894, "b": 3.909, "c": 10.412, "beta": 110.56}, "sites": [["Zn", "2e", 0.0724, 0.25, 0.1125], ["Sc", "2e", 0.6897, 0.25, 0.639], ["In", "2e", 0.2856, 0.25, 0.7892], ["Se", "2e", 0.0653, 0.25, 0.3425], ["Se", "2e", 0.5554, 0.25, 0.3678], ["Se", "2e", 0.7619, 0.25, 0.9283]], "relaxed_in": "r²SCAN+rVV10", "starting_structure": "a calculated one from the Open Quantum Materials Database"}, "values": {"refractive_index_at_long_wavelengths": 2.85, "electronic_permittivity": 8.12, "refractive_index_at_589_nm": 3.25, "refractive_index_at_589_nm_by_polarisation": {"at 44° from a": 3.22, "at 23° from c": 3.24, "along b": 3.3}, "birefringence_at_long_wavelengths": 0.065, "birefringence_at_589_nm": 0.076, "abbe_number": null, "onset_of_direct_absorption_at_1_per_μm_eV": 2.3, "onset_above_band_gap_eV": 0.89, "onset_of_direct_absorption_at_10_per_μm_eV": 2.71, "direct_absorption_at_589_nm_per_μm": 0.63, "efficiency_of_an_ideal_solar_cell_0.5_μm_thick_by_direct_absorption_percent": 11.2}, "ground_state": {"method": "r²SCAN+rVV10", "program": "dft", "energy_above_hull_meV_per_atom": 85, "magnetic_order": "none"}, "notes_on_the_results": {"notes": ["Every transition is moved up by 0.49 eV, which makes the least direct gap 1.91 eV, as in HSE06. The band gap in HSE06 is 1.41 eV, and without phonons nothing is absorbed between the two.", "The transition across r²SCAN+rVV10's least direct gap, at the zone-boundary point k = (0, 0, 0.5), is forbidden or nearly so: its Kane energy 2|p|²/m is under 0.01 eV. The first transition at that point whose mean Kane energy is 1 eV or more lies 0.85 eV higher.", "Direct absorption that is under 1 per μm, but can still matter in a thick piece, begins at the least direct gap of 1.91 eV.", "Some polarisation reaches 1 per μm at 2.11 eV, and at 2.54 eV all of them do, a spread of 0.44 eV. The first polarisation lies at 55° from c and the last at 13° from c, 68° apart. In between, the strongest absorption falls back to 1.6 per μm, at 2.37 eV.", "Up to 9 eV, the mean ε₂, smoothed by 0.1 eV, has a peak of 12 at 4.5 eV.", "Light of 589 nm lies above the direct gap, so the index there is the real part of a complex one, which we haven't tested and which can change fast with the wavelength. The mean index rises by 0.5285 from 656 to 486 nm, for an Abbe number of 4.3, which doesn't count, since the crystal absorbs at or near those wavelengths.", "Sunlight (AM1.5G) offers 32.5 mA/cm² above the band gap of 1.41 eV, of which a film 500 nm thick on a mirror, with no reflection at its front, absorbs 11.3 by direct transitions. With only the radiative loss of a perfect absorber with that gap, a film's efficiency would be 11.2%. With so indirect a gap a real film also absorbs with a phonon's help, as silicon does, and could be far more efficient.", "The remaining notes are on the crystal's structure and ground state.", "At its size, the gap in r²SCAN+rVV10 is typically 20 to 40% too narrow, by our tests, and can be under half the real one."]}, "run_times": {"this_property": ["HSE06 single point with band energies (12 atoms, 48 k-points, bands at 6 k-points): 89 s on 16 vCPUs (Intel Xeon).", "r²SCAN+rVV10 single point with independent-particle optics (12 atoms, 60 k-points, 30-point k-mesh for the optics, 150 bands, k·p interpolation between the k-points): 2.5 min on 4 vCPUs (Intel Xeon).", "r²SCAN+rVV10 single point with independent-particle optics (12 atoms, 60 k-points, 1 k-point for the optics, 29 empty bands): 65 s on 4 vCPUs (Intel Xeon).", "Together these used 38 vCPU-minutes."]}}